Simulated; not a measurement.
{"formula": "HfSi2", "space_group": "Cmcm", "property": "electron–phonon coupling and superconductivity", "method": {"name": "Harmonic phonons and their coupling to the electrons by linear response in PBEsol, with spin–orbit coupling, and then the isotropic Eliashberg equations, with an assumed μ* of 0.13, the conventional value (arXiv:cond-mat/9604124), which we take at the phonons' root mean square energy", "program": "dft", "known_error": "In our tests on 11 heavy superconductors it gave 0.4 to 3.4 times the measured transition temperatures, and typically 0.8 times."}, "notes": ["The mesh of phonons stands for a supercell 12 Å wide. The electrons' smearing of 0.4 eV, with which the phonons were calculated, can hide a weak charge-density wave. For the sums over the Fermi surface, the phonons and their coupling were interpolated onto a much denser mesh.", "A transition temperature of zero means that none was found down to 0.1 K.", "It's in PBEsol since the DFT code's linear response in r²SCAN doesn't take spin–orbit coupling."], "caution": "Some of these results are doubtful; see the notes after them.", "values": {"electron_phonon_coupling_lambda": 0.23, "lambda_by_the_element_that_moves": {"Hf": 0.1, "Si": 0.13}, "three_lowest_branches_share_of_lambda_percent": 24, "most_strongly_coupled_share_of_the_zone_that_gives_half_of_lambda_percent": 36, "superconducting_temperature_K": 0.0, "superconducting_temperature_at_other_mu_star_K": {"0.10": 0, "0.16": 0}, "superconducting_temperature_anisotropic_K": 0.0, "sommerfeld_coefficient_with_phonon_enhancement_mJ_per_K2_per_mol_of_formula_units": 1.9, "states_of_both_spins_at_fermi_level_per_eV_per_atom": 0.22, "plasma_energy_eV": 3.7, "root_mean_square_fermi_speed_1e6_m_per_s": 0.62, "coupling_weighted_logarithmic_mean_phonon_energy_meV": 24, "coupling_weighted_root_mean_square_phonon_energy_meV": 30, "lambda_times_mean_square_phonon_energy_meV2": 200, "phonon_energy_below_which_half_of_lambda_lies_meV": 25, "highest_phonon_energy_meV": 56}, "measured": ["Measured: plasma energy 1.5 eV (Drude parameters from optical data collated by Nava et al.)."], "structure": {"cell": {"a": 3.655, "b": 14.587, "c": 3.642}, "sites": [["Hf", "4c", 0, 0.1058, 0.25], ["Si", "4c", 0, 0.4468, 0.25], ["Si", "4c", 0, 0.7498, 0.25]], "relaxed_in": "r²SCAN", "starting_structure": "a measured one from the Crystallography Open Database"}, "ground_state": {"method": "r²SCAN", "program": "dft", "energy_above_hull_meV_per_atom": 10, "magnetic_order": "none"}, "notes_on_the_results": {"notes": ["The values aren't for the structure given, but for the one to which it relaxes again in PBEsol without spin–orbit coupling, where its volume is 2.0% smaller.", "With an eighth of the points on the mesh for the Fermi surface, λ comes out 22% higher. That is usually mostly the coarser mesh's own error, and no error bar. The full mesh's density of states is within 3% of the converged one. The phonons' own mesh wasn't refined. At q = (0, 1, 0), q = (0, 1, 0.5), q = (0.5, 0.5, 0) and q = (0.5, 0.5, 0.5) in the reciprocal axes of the cell that is given, where a distortion would double the primitive cell, the phonons are merely interpolated, so an instability there could be missed."]}, "run_times": {"this_property": ["PBEsol single point, 2 runs (6 atoms): 2 s (100 k-points) and 6 s (896 k-points) on 4 vCPUs.", "PBEsol relaxation (6 atoms, 384 k-points, 6 steps): 16 s on 4 vCPUs (Intel Xeon Platinum 8175M).", "PBEsol+SOC DFPT electron–phonon coupling with its ground state, Boltzmann resistivity and Eliashberg equations (6 atoms, 540 k-points, 20-point q-mesh, 10,240-point fine k- and q-mesh): 6.3 h on 60 vCPUs (Intel Xeon).", "Together these used 379 vCPU-hours."]}}